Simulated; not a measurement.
{"formula": "Ba4In2O7", "space_group": "Cmcm", "property": "surface energy and band edges", "of": {"face": "(1 5 1)", "termination": "half a plane of Ba, with InO2 at 0.39 Å beneath it as cut"}, "method": {"name": "r²SCAN+rVV10 on a slab", "program": "dft"}, "notes": ["The cut leaves half of one plane on each side, and a face that ends in a whole plane can have very different values.", "The cut breaks 19.3 Ba–O (2.63 to 3.06 Å) and 4.1 In–O (2.09 to 2.26 Å) bonds per nm², for the two new faces together.", "The slab is bare and stoichiometric. A learned potential (PET-OMat) chose its cut and starting positions, from which r²SCAN+rVV10 relaxed it, with its middle held.", "The remaining notes are on the crystal's structure and ground state.", "The gap of an oxide of Zn, Cd, In or tetravalent Sn in r²SCAN+rVV10 is often half the real one."], "caution": "Some of these results are doubtful; see the notes after them.", "values": {"surface_energy_J_per_m2": null, "ionisation_energy_eV": null, "electron_affinity_eV": null}, "structure": {"cell": {"a": 5.9, "b": 27.827, "c": 5.913}, "sites": [["Ba", "4c", 0, 0.0483, 0.25], ["Ba", "4c", 0, 0.1857, 0.25], ["Ba", "4c", 0, 0.3135, 0.25], ["Ba", "4c", 0, 0.4473, 0.25], ["In", "4c", 0, 0.611, 0.25], ["In", "4c", 0, 0.8754, 0.25], ["O", "4c", 0, 0.5369, 0.25], ["O", "4c", 0, 0.7941, 0.25], ["O", "4c", 0, 0.9545, 0.25], ["O", "16h", 0.2429, 0.3714, 0.5068]], "relaxed_in": "r²SCAN+rVV10", "starting_structure": "a calculated one from the Alexandria database", "slab": {"atoms": 156, "thickness_A": 20.0, "surface_cell": {"a": 8.35, "b": 17.52, "gamma": 83.2}}}, "ground_state": {"method": "r²SCAN+rVV10", "program": "dft", "energy_above_hull_meV_per_atom": 89, "magnetic_order": "none"}, "notes_on_the_results": {"notes": ["More than 3.5 Å below the face, neighbouring atoms move 0.5 Å against each other as the slab relaxes, so it may no longer be a piece of this crystal. So its figures are unreliable, and none is given as a value.", "The remaining notes are on the crystal's structure and ground state.", "Learned potentials relaxed some other structures of this formula and put them higher, and DFT didn't calculate them, so one may still be lower."], "on_the_method": {"known_error": "None applies, since it gives no value."}}, "run_times": {"this_property": ["The learned potential PET-OMat, first guess at the structure, which DFT may not use (26 atoms): 9 s on 4 vCPUs (AMD EPYC).", "The learned potential PET-OMat, screening and relaxations of candidate slabs, 5 runs: from 3.1 min (at most 200 atoms, 1 face) to 13 min (at most 128 atoms, 14 faces) on 16 vCPUs (AMD EPYC), summing to 37 min.", "r²SCAN+rVV10 relaxation in a fixed cell, 8 runs (cell with vacuum): from 64 s (104 atoms, 2 k-points, 7 steps) to 10 min (104 atoms, 4 k-points, 28 steps) on 16 vCPUs (AMD EPYC), summing to 35 min.", "r²SCAN+rVV10 single point, 19 runs: from 19 s (52 atoms, 20 k-points) to 15 min (156 atoms, 20 k-points, cell with vacuum) on 16 vCPUs (AMD EPYC), summing to 45 min.", "r²SCAN+rVV10 single point (26 atoms, 40 k-points): 32 s on 4 vCPUs (AMD EPYC).", "r²SCAN+rVV10 single point with band energies, 4 runs (156 atoms, cell with vacuum): from 4.7 min (6 k-points, bands at 14 k-points) to 10 min (4 k-points, bands at 14 k-points) on 16 vCPUs (AMD EPYC), summing to 28 min.", "r²SCAN+rVV10 single point with band energies, 2 runs (26 atoms, bands at 1 k-point): 22 s (20 k-points) and 23 s (36 k-points) on 4 vCPUs (AMD EPYC).", "HSE06 single point with band energies (26 atoms, 36 k-points, bands at 2 k-points): 36 s on 32 vCPUs (AMD EPYC).", "HSE06 single point, 2 runs (104 atoms, cell with vacuum): 3.4 min (2 k-points) and 6.7 min (4 k-points) on 16 vCPUs (AMD EPYC).", "Together these used 42 vCPU-hours.", "These runs were for 6 cuts of its faces together."]}}